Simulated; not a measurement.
{"step": "HCN* → CN* + H*", "face": "ScSi(010)", "about": "Part of a network of reactions for the thermal atomic layer deposition of ScSi on itself. The slab was cut from the crystal at rev-vdW-DF2's lattice (a = 3.975, b = 9.870, c = 3.658 Å), and is 7.6 Å thick, with its lowest 50% of atoms held and Sc and Si outermost. In rev-vdW-DF2 it had the lowest surface energy of 26 endings of 9 low-index faces that aren't polar, each in its smallest cell, at chemical potentials midway between those of the film's equilibria with its two neighbouring solids. In rev-vdW-DF2's tests of this slab with Cl, CO and an adatom, a finer k-mesh than the energies' moved an energy of adsorption by up to 0.01 eV (0.6%), a wider cell (where the site was the same) by 0.007 eV (0.3%), and more held layers by 0.02 eV (1.1%), where the percentages are of those energies' mean size. Its low work function can bring the program's warning of density in the vacuum, but 7.5 Å more vacuum moved the energies of HN(CH₃)₂, CH₃ and Br by at most 0.001 eV (0.1% of their binding).", "method": "Plane-wave PAW DFT in our DFT code. rev-vdW-DF2 made the structures and vibrations, from starts that learned potentials proposed, and r²SCAN+rVV10, optB88-vdW and RPBE are single points on those structures. optB88-vdW is close kin to rev-vdW-DF2, so their agreement shows little, and RPBE has no dispersion, so it binds large fragments too weakly. A star marks what is adsorbed. Each fragment is alone in its cell on a clean face, where a film that grows is crowded and rough. Energies are electronic, with no zero-point energy unless they say so. The slab is Sc32Si32, with its lowest 32 atoms held, in a cell of 1.16 nm² by 22.5 Å, with a dipole correction. Its k-mesh is 2×2 shifted for structures and 3×3 for energies, which are extrapolated from a Gaussian smearing of 0.2 eV. Each energy had a search for lower electronic states. rev-vdW-DF2's also tested for a magnet, and the other methods have spin only where it found one. Wavenumbers are with the slab held still, so by the reduced mass the stretch of a bond to one of its atoms is too low, by up to about half where that atom is much the lighter. Reactants and products are each at their lowest found, and apart, from runs that aren't among those timed here. Free molecules and solids were relaxed in rev-vdW-DF2 too, in cells and meshes of their own, and each method has one cutoff for them and the slab. Atoms count as bonded within 1.22 times the sum of their covalent radii plus 0.1 Å, and hollows of different stacking aren't told apart.", "search": "The learned potential PET-MAD began 18 scans and 40 guesses with the bonds half made, and refined the lowest, which it also tried at 24 other places. Another learned potential climbed from 32 copies of the lowest tops. DFT tried 2 of the lowest paths, and a lower one may exist. Moves between sites and conformers are taken to be faster than the step. One calculator jumped between all these structures, which is the likely cause of any warning on its trajectory's energy.", "known_errors": ["Against 15 barriers of small molecules on Ru, Rh, Ir and NiAl, derived from measurements (three are those of functionals that match molecular beams, one of them RPBE), the mean absolute error was 0.41 eV (46% of the mean size) in rev-vdW-DF2, 0.50 (55%) in r²SCAN+rVV10, 0.35 (39%) in optB88-vdW and 0.16 (18%) in RPBE. On average rev-vdW-DF2 put the 7 from the gas 0.56 eV (77%) too low, the 5 splittings on the surface 0.29 eV (31%) too low and the 3 recombinations 0.28 eV (22%) too high. In rev-vdW-DF2, 29 differences between them of over 0.2 eV (0.87 on average) were 58% off, and 86% had the right sign. So rev-vdW-DF2 missed our pass mark (0.2 eV and 25%, with differences under 50% off and 85% right in sign). RPBE met it. Trends between faces are barely tested. No measured case had a halogen, a precursor or a large ligand, or was on Mo or a silicide.", "A random 162 steps were searched again on PET-MAD alone, about three times as hard and from another seed. In rev-vdW-DF2 its top was over 0.1 eV lower (about 14% of a typical barrier) in 24, and that much higher in 11. Only 10 of the lower ones were converged saddles that lead to the products, and those were at most 0.5 eV lower.", "As a test of the program alone, VASP made r²SCAN+rVV10 single points on the same structures for 1099 steps of smaller fragments without spin. Its barriers differed from our DFT code's by a mean 0.004 eV (0.6% of their mean size), and by at most 0.03."], "outcome": "The top is a saddle that was converged on DFT's forces, with a negative curvature along its mode. DFT relaxations from its two sides gave the structures before and after it. Those could stop at 0.05 eV/Å, so either may be a shelf and no true minimum.", "top_above_the_reactants_eV": {"rev-vdW-DF2": 0.55, "r²SCAN+rVV10": 0.57, "optB88-vdW": 0.59, "RPBE": 0.58, "range": "0.04 eV, 7% of their mean size (0.04 eV without RPBE)"}, "top_above_the_free_molecule_eV": {"rev-vdW-DF2": -1.23, "r²SCAN+rVV10": -1.32, "optB88-vdW": -1.27, "RPBE": -0.7, "range": "0.62 eV, 55% of their mean size (0.09 eV without RPBE)", "signs": "agree"}, "reaction_energy_eV": {"rev-vdW-DF2": -0.59, "r²SCAN+rVV10": -0.69, "optB88-vdW": -0.64, "RPBE": -0.65, "range": "0.10 eV, 16% of their mean size (0.10 eV without RPBE)", "signs": "agree"}, "rates": {"about": "By transition-state theory, at kT/h over the highest in free energy of the top and the two sides, with no tunnelling, diffusion or count of equivalent paths. Where two fragments meet, a constant is per site, and is to be multiplied by both coverages. The adsorbate's atoms vibrate harmonically on a rigid slab, with imaginary modes and those under 50 cm⁻¹ raised to that, which understates the entropy of what is loosely bound.", "°C": [200, 300, 400], "forward": {"rev-vdW-DF2_zero_point_change_to_the_top_eV": -0.16, "rev-vdW-DF2_prefactor_over_the_top_at_300_°C_per_s": "8.9e+12", "log10_rate_constant_per_s": {"rev-vdW-DF2": [8.7, 9.5, 10.1], "r²SCAN+rVV10": [8.5, 9.3, 9.9], "optB88-vdW": [8.2, 9.1, 9.8], "RPBE": [8.3, 9.2, 9.8], "range": [0.5, 0.4, 0.3], "range_without_RPBE": [0.5, 0.4, 0.3]}}, "backward": {"rev-vdW-DF2_zero_point_change_to_the_top_eV": -0.03, "rev-vdW-DF2_prefactor_over_the_top_at_300_°C_per_s": "4.7e+12", "log10_rate_constant_per_s": {"rev-vdW-DF2": [0.8, 2.9, 4.3], "r²SCAN+rVV10": [-0.4, 1.9, 3.5], "optB88-vdW": [-0.2, 2.1, 3.7], "RPBE": [-0.1, 2.1, 3.7], "range": [1.2, 1.0, 0.8], "range_without_RPBE": [1.2, 1.0, 0.8]}}, "from_the_gas": {"about": "Of an ideal gas that is trapped at every collision, and then either leaves or takes this step, on 15 sites a nm².", "collisions_per_site_and_s_at_10_Pa": [16000.0, 14000.0, 13000.0], "log10_chance_per_collision": {"rev-vdW-DF2": [0.0, 0.0, 0.0], "r²SCAN+rVV10": [0.0, 0.0, 0.0], "optB88-vdW": [0.0, 0.0, 0.0], "RPBE": [0.0, 0.0, 0.0], "range": [0.0, 0.0, 0.0], "range_without_RPBE": [0.0, 0.0, 0.0]}}}, "in_rev-vdW-DF2": {"apart": {"HCN*": "C to 1 Sc; N to 2 Sc", "CN*": "C to 2 Sc; N to 1 Sc", "H*": "H to 2 Sc"}, "along_the_path": {"before": {"eV_against_the_top_on_the_structures_mesh": -0.18, "parting_C1–H2_Å": 1.17, "bonded": "C to 2 Sc; H to 1 Sc; N to 1 Sc"}, "top": {"eV_against_the_top_on_the_structures_mesh": 0.0, "parting_C1–H2_Å": 1.42, "bonded": "C to 2 Sc; H to 1 Sc; N to 1 Sc"}, "after": {"eV_against_the_top_on_the_structures_mesh": -0.92, "parting_C1–H2_Å": 2.77, "bonded": "C to 2 Sc; H to 2 Sc; N to 1 Sc"}}, "at_the_top": {"bonds_to_the_slab_Å": {"C1–Sc(s)": [2.22, 2.45], "H2–Sc(s)": [2.01], "N3–Sc(s)": [2.14]}, "own_bonds_Å": {"C1–N3": 1.23}, "bader_charge_e": -1.24, "bader_charges_e": {"C1": 0.35, "H2": -0.24, "N3": -1.36}, "work_function_eV": {"clean": 2.93, "with_it": 3.64}, "d_band_centre_of_the_bonded_atoms_when_clean_eV": 1.38, "largest_move_of_a_slab_atom_Å": 0.26, "wavenumbers_cm-1": "662i 113 301 313 327 423 611 1253 1691", "structure_Å": "C1 0.00 0.00 1.60; H2 0.02 -1.41 1.73; N3 -0.81 0.73 2.15; Sc(s) -1.43 1.44 0.23; Sc(s) 1.28 -1.14 0.18"}}, "notes": ["No barrier was sought between the gas and its adsorbed state."], "run_times": ["a search for a fragment's poses with the learned potential PET-MAD (67 atoms): 166 s on 16 vCPUs (Intel Xeon).", "a search for a step's saddles with the learned potential PET-MAD (67 atoms): 821 s on 16 vCPUs (AMD EPYC).", "rev-vdW-DF2 search for a saddle and its ends in our DFT code, with the learned potential PET-MAD choosing the steps (67 atoms): 565 s on 16 vCPUs (Intel Xeon).", "rev-vdW-DF2 relaxation of a slab in our DFT code (64 atoms): 66 s on 16 vCPUs (Intel Xeon).", "rev-vdW-DF2 single point on a slab in our DFT code, with a search for lower electronic states, 3 runs (64 to 67 atoms): 38 to 609 s each on 16 vCPUs (AMD EPYC, Intel Xeon).", "r²SCAN+rVV10 single point on a slab in our DFT code, with a search for lower electronic states, 2 runs (64 to 67 atoms): 106 to 267 s each on 16 vCPUs (AMD EPYC, Intel Xeon).", "optB88-vdW single point on a slab in our DFT code, with a search for lower electronic states, 2 runs (64 to 67 atoms): 45 to 47 s each on 16 vCPUs (AMD EPYC).", "RPBE single point on a slab in our DFT code, with a search for lower electronic states, 2 runs (64 to 67 atoms): 35 to 60 s each on 16 vCPUs (AMD EPYC, Intel Xeon).", "searches for saddles and their ends with a learned potential, and not DFT (67 atoms): 22 s on one shared H100.", "rev-vdW-DF2 force constants of an adsorbate by finite differences in our DFT code (67 atoms): 649 s on 16 vCPUs (Intel Xeon)."]}